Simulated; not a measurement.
{"formula": "Ba3Zn5In2O11", "space_group": "F-43m", "property": "vacancy", "of": {"defect": "Ba vacancy", "charge": 0}, "method": {"name": "r²SCAN supercell, relaxed in a fixed cell", "program": "dft", "known_error": "In 25 pure metals the vacancy's energy was 0.3 eV from the measured one on average and up to 1.1 eV off, and five vacancies other than O's in compounds with a gap were 0.2 to 1.1 eV too low; no alloy or metallic compound was checked, and of magnetic compounds only two oxides, whose O vacancies were 0.3 and 0.9 eV too high."}, "notes": ["It is in a supercell of 84 atoms that repeats every 9.4 Å.", "In the compound the chemical potential of Ba is at most its element's, and wherever it is lower, the vacancy costs less by as much.", "Only the neutral defect was calculated, though in a crystal with a gap a charged one may cost less.", "The remaining notes are on the crystal's structure and ground state.", "The gap of an oxide of Zn, Cd, In or tetravalent Sn in r²SCAN is often half the real one."], "caution": "Some of these results are doubtful; see the notes after them.", "values": {"formation_energy_with_its_atom_put_in_its_element_eV": 7.82, "the_same_with_no_atom_moved_eV": 9.19, "element_as": "bcc Ba (space group Im-3m)", "change_of_net_moment_muB": null}, "structure": {"cell": {"a": 13.357}, "sites": [["Ba", "24f", 0.2061, 0, 0], ["Zn", "16e", 0.4169, 0.4169, 0.4169], ["Zn", "24g", 0.0818, 0.25, 0.25], ["In", "16e", 0.6651, 0.6651, 0.6651], ["O", "4a", 0, 0, 0], ["O", "4b", 0.5, 0.5, 0.5], ["O", "16e", 0.1584, 0.1584, 0.1584], ["O", "16e", 0.8315, 0.8315, 0.8315], ["O", "48h", 0.1656, 0.1656, 0.5024]], "relaxed_in": "r²SCAN", "starting_structure": "a measured one from the Crystallography Open Database"}, "ground_state": {"method": "r²SCAN", "program": "dft", "energy_above_hull_meV_per_atom": 0, "magnetic_order": "none"}, "notes_on_the_results": {"notes": ["Relaxing moves the nearest atoms: 9 O by 0.10 to 0.24 Å outwards; 2 Zn by 0.16 Å inwards.", "It has a moment of 1.74 μB. This cell's electrons don't divide between the spins in whole numbers, as a lone defect's would, so its moment is unsure. The crystal's gap in r²SCAN is 2.29 eV, and the vacancy leaves 2.0 holes in the valence band or near it. Electrons or holes crowd the band of so small a cell, and an estimate of that, 0.04 eV, has been taken off the energy.", "Many real oxides, nitrides and halides trap a hole on one or two anions beside a cation's vacancy, and a functional without exact exchange tends to spread it. So such a vacancy's empty levels may lie much deeper in the gap, and nothing here shows that it is a shallow acceptor.", "A learned potential (PET-OMat) gave DFT its first guess, and found no other low minimum by pushing the atoms around this vacancy. Four further starting structures for DFT had a new bond between two of the vacancy's anions. Those gave no clearly lower form. Also relaxed: the same site from a starting structure with bonded anions, 1.33 eV higher (its largest move is O's 1.43 Å and its shortest new contact is O–O at 1.53 Å); the same site from a starting structure with bonded anions, 1.72 eV higher (its largest move is O's 1.10 Å and its shortest new contact is O–O at 1.55 Å); the same site from a starting structure with bonded anions, 1.76 eV higher (its largest move is O's 1.48 Å and its shortest new contact is O–O at 1.54 Å)."]}, "run_times": {"this_property": ["The learned potential PET-OMat, relaxations of a supercell with a vacancy (83 atoms, 1 defect position): 53 s on 16 vCPUs (AMD EPYC).", "r²SCAN relaxation in a fixed cell, 8 runs (4 k-points): from 18 s (84 atoms, 5 steps) to 1.8 min (83 atoms, 10 steps) on 16 vCPUs, summing to 7.9 min.", "r²SCAN single point, 16 runs (83 atoms, spin-polarised): from 21 s (4 k-points) to 2.9 min (18 k-points) on 16 vCPUs, summing to 14 min.", "r²SCAN single point, 2 runs (42 atoms): 9 s (2×2×2 k-mesh) and 55 s (36 k-points) on 4 vCPUs.", "Together these used 6.2 vCPU-hours.", "Its runs, timed or not, include those on the perfect crystal, but not any shared ones behind its element's energy."]}}